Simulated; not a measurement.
{"formula": "Sr4Bi2O", "space_group": "I4mm", "property": "infrared spectrum", "method": {"name": "r²SCAN+rVV10, from the harmonic vibrations at Γ and the Born charges, with the response to a field in r²SCAN", "program": "dft", "known_error": "In our tests of r²SCAN on 200 measured infrared and Raman lines of 41 crystals, half of the frequencies were within 1.6% and nine in ten within 7%, soft ones worst, but no intensity was compared with a measurement."}, "notes": ["By symmetry, the optical modes are B1, seen in Raman spectra alone; and 5A1 + 6E, seen in both Raman and infrared spectra.", "Only a few kinds of bond are examined in naming a mode's motion, so it may also stretch others.", "The lines are at their harmonic, transverse frequencies. Stability away from Γ wasn't calculated. Intensities are areas, averaged over directions and for a mole of the formula as it's written. A relative one has the largest as 100, and is null where symmetry forbids the line. Brackets give the direction of the field that is absorbed. Only the main shares of the kinetic energy are given.", "The values leave out spin–orbit coupling.", "The remaining notes are on the crystal's structure and ground state.", "Without spin–orbit coupling, the gap in r²SCAN+rVV10 of a compound of Pb, Bi or Po can be far wider than the real one, as it is in PbTe and Bi₂Te₃.", "With spin–orbit coupling a gap in r²SCAN+rVV10 is usually too narrow, so it needn't be nearer the real one than the gap without."], "values": {"infrared_active_lines": 11, "strongest_line_cm-1": 287, "its_intensity_km_per_mol": 1549, "total_intensity_km_per_mol": 2883, "highest_polar_longitudinal_frequency_cm-1": 325, "lines": [{"frequency_cm-1": 55, "symmetry": "E (⊥ c)", "relative_intensity": 0, "raman_active": true, "kinetic_energy": "Bi 82%, Sr 18%"}, {"frequency_cm-1": 58, "symmetry": "A1 (∥ c)", "relative_intensity": 18, "raman_active": true, "kinetic_energy": "Sr 62%, O 28%"}, {"frequency_cm-1": 85, "symmetry": "E (⊥ c)", "relative_intensity": 21, "raman_active": true, "kinetic_energy": "Sr 72%, Bi 28%"}, {"frequency_cm-1": 89, "symmetry": "A1 (∥ c)", "relative_intensity": 2, "raman_active": true, "kinetic_energy": "Bi 90%"}, {"frequency_cm-1": 90, "symmetry": "E (⊥ c)", "relative_intensity": 8, "raman_active": true, "kinetic_energy": "Sr 76%, Bi 22%"}, {"frequency_cm-1": 95, "symmetry": "B1", "relative_intensity": null, "raman_active": true, "kinetic_energy": "Sr 100%"}, {"frequency_cm-1": 98, "symmetry": "E (⊥ c)", "relative_intensity": 0, "raman_active": true, "kinetic_energy": "Sr 86%"}, {"frequency_cm-1": 104, "symmetry": "A1 (∥ c)", "relative_intensity": 8, "raman_active": true, "kinetic_energy": "Sr 64%, Bi 34%"}, {"frequency_cm-1": 119, "symmetry": "A1 (∥ c)", "relative_intensity": 0, "raman_active": true, "kinetic_energy": "Sr 82%"}, {"frequency_cm-1": 158, "symmetry": "E (⊥ c)", "relative_intensity": 7, "raman_active": true, "kinetic_energy": "Sr 97%"}, {"frequency_cm-1": 227, "symmetry": "A1 (∥ c)", "relative_intensity": 22, "raman_active": true, "kinetic_energy": "O 60%, Sr 40%"}, {"frequency_cm-1": 287, "symmetry": "E (⊥ c)", "relative_intensity": 100, "raman_active": true, "kinetic_energy": "O 94%", "motion": "stretches Sr–O"}]}, "structure": {"cell": {"a": 4.995, "c": 17.521}, "sites": [["Sr", "2a", 0, 0, 0], ["Sr", "2a", 0, 0, 0.3353], ["Sr", "4b", 0, 0.5, 0.1631], ["Bi", "2a", 0, 0, 0.5253], ["Bi", "2a", 0, 0, 0.8028], ["O", "2a", 0, 0, 0.1549]], "relaxed_in": "r²SCAN+rVV10", "starting_structure": "a calculated one from the Materials Project"}, "ground_state": {"method": "r²SCAN+rVV10", "program": "dft", "energy_above_hull_meV_per_atom": 0, "magnetic_order": "none"}, "notes_on_the_results": {"notes": ["The Born charges, as means over directions and each element's atoms, are 2.31 for Sr, −3.01 for Bi and −3.22 for O."]}, "run_times": {"this_property": ["r²SCAN+rVV10 finite-difference Γ-point phonons with their ground state, 2 runs (7 atoms): 40 s (100 k-points) and 2.0 min (392 k-points) on 16 vCPUs (AMD EPYC).", "r²SCAN DFPT permittivity and Born charges with their ground state (7 atoms, 100 k-points, further k-points of its own for the field's response): 29 s on 16 vCPUs (AMD EPYC).", "Together these used 51 vCPU-minutes."]}}